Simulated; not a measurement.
{"series": "exchange with a surface group, as the reaction changes (crystal: Ge; face: (001)-2×1; cover of the other sites: H; at a surface Ge atom)", "what_changes": "the reaction", "about": "These values are gathered from the members' own records, and the series may have further members that aren't given here. A pair of members is compared in the methods that have both. The methods disagree on it if two put it in opposite orders, each by more than any stated margin, and it's otherwise too close to tell if one is within that margin. Signs are counted likewise. A percentage is null where the mean size is within the margin. Agreement between methods doesn't show that they're right.", "quantities": [{"quantity": "the barrier from the lowest earlier minimum on the surface to the saddle, in eV", "methods_and_checks": [{"for": ["AsH₃(g) + H* → AsH₂* + H₂(g)", "BCl₃(g) + H* → BCl₂* + HCl(g)", "Ga(CH₃)₃(g) + H* → Ga(CH₃)₂* + CH₄(g)", "GaCl₃(g) + H* → GaCl₂* + HCl(g)", "GeH₃SiH₃(g) + H* → GeH₃* + SiH₄(g)", "GeH₃SiH₃(g) + H* → SiH₃* + GeH₄(g)", "Ge₂H₆(g) + H* → GeH₃* + GeH₄(g)", "PH₃(g) + H* → PH₂* + H₂(g)", "SiHCl₃(g) + H* → SiHCl₂* + HCl(g)", "SiH₂Cl₂(g) + H* → SiHCl₂* + H₂(g)", "SiH₂Cl₂(g) + H* → SiH₂Cl* + HCl(g)", "SiH₃CH₃(g) + H* → SiH₂CH₃* + H₂(g)", "SiH₄(g) + H* → SiH₃* + H₂(g)", "Si₂H₆(g) + H* → SiH₃* + SiH₄(g)", "Si₂H₆(g) + H* → Si₂H₅* + H₂(g)", "Si₃H₈(g) + H* → SiH₃* + Si₂H₆(g)", "Si₃H₈(g) + H* → Si₂H₅* + SiH₄(g)", "SnH₄(g) + H* → SnH₃* + H₂(g)"], "about": "Plane-wave PAW DFT on slabs in the DFT code, with no zero-point terms. A learned potential proposed the structures, r²SCAN+rVV10 converged them, and any other method is a single point on those. This sort of step hasn't been checked against measurements. Where 17 of our saddles' energies from the gas were set against experiments, mostly for small molecules on silicon and metals, r²SCAN+rVV10 was off by 0.38 eV on average (70% of their mean size), and too low in 16. On the same structures the error was 0.30 eV (55%) in rev-vdW-DF2, 0.28 eV (51%) in RPBE. RPBE has no dispersion term, so can put a state that dispersion binds, as it does a large adsorbed molecule, far too high. The methods' agreement is therefore also counted without it. A value “on a cluster” is a hybrid's on the slab, corrected to the named method on a cluster that is cut from it, and so isn't independent of that hybrid's."}, {"for": ["BH₃(g) + H* → BH₂* + H₂(g)", "GeCl₄(g) + H* → GeCl₃* + HCl(g)", "GeH₄(g) + H* → GeH₃* + H₂(g)", "Si(SiH₃)₄(g) + H* → Si(SiH₃)₃* + SiH₄(g)", "SiCl₄(g) + H* → SiCl₃* + HCl(g)", "Si₂Cl₆(g) + H* → SiCl₃* + SiHCl₃(g)", "SnCl₄(g) + H* → SnCl₃* + HCl(g)"], "about": "Plane-wave PAW DFT on slabs in the DFT code, with no zero-point terms. A learned potential proposed the structures, r²SCAN+rVV10 converged them, and any other method is a single point on those. This sort of step hasn't been checked against measurements. Where 17 of our saddles' energies from the gas were set against experiments, mostly for small molecules on silicon and metals, r²SCAN+rVV10 was off by 0.38 eV on average (70% of their mean size), and too low in 16. On the same structures the error was 0.30 eV (55%) in rev-vdW-DF2, 0.28 eV (51%) in RPBE. RPBE has no dispersion term, so can put a state that dispersion binds, as it does a large adsorbed molecule, far too high. The methods' agreement is therefore also counted without it."}], "members": [{"member": "AsH₃(g) + H* → AsH₂* + H₂(g)", "r²SCAN+rVV10": 1.83, "CCSD(T) on a cluster": 2.27, "HSE06-D3(BJ)": 1.94, "rev-vdW-DF2": 1.6, "RPBE": 1.6, "ωB97M-V": 2.36}, {"member": "BCl₃(g) + H* → BCl₂* + HCl(g)", "r²SCAN+rVV10": 1.35, "CCSD(T) on a cluster": 1.5, "HSE06-D3(BJ)": 1.4, "rev-vdW-DF2": 1.3, "RPBE": 1.28, "ωB97M-V": 1.55}, {"member": "BH₃(g) + H* → BH₂* + H₂(g)", "note": "No path was found."}, {"member": "Ga(CH₃)₃(g) + H* → Ga(CH₃)₂* + CH₄(g)", "r²SCAN+rVV10": 0.85, "CCSD(T) on a cluster": 1.11, "HSE06-D3(BJ)": 0.9, "rev-vdW-DF2": 0.79, "RPBE": 0.92, "ωB97M-V": 1.18}, {"member": "GaCl₃(g) + H* → GaCl₂* + HCl(g)", "note": "Its own record lists a doubt.", "r²SCAN+rVV10": 1.14, "CCSD(T) on a cluster": 1.39, "HSE06-D3(BJ)": 1.17, "rev-vdW-DF2": 1.05, "RPBE": 1.01, "ωB97M-V": 1.43}, {"member": "GeCl₄(g) + H* → GeCl₃* + HCl(g)", "note": "No path was found."}, {"member": "GeH₃SiH₃(g) + H* → GeH₃* + SiH₄(g)", "note": "Only a part of the step has a saddle."}, {"member": "GeH₃SiH₃(g) + H* → SiH₃* + GeH₄(g)", "note": "Its value was withheld."}, {"member": "GeH₄(g) + H* → GeH₃* + H₂(g)", "note": "Its own record lists a doubt.", "r²SCAN+rVV10": 2.08, "HSE06-D3(BJ)": 2.15, "rev-vdW-DF2": 1.93, "RPBE": 2.0, "ωB97M-V": 2.26}, {"member": "Ge₂H₆(g) + H* → GeH₃* + GeH₄(g)", "r²SCAN+rVV10": 1.63, "CCSD(T) on a cluster": 1.84, "HSE06-D3(BJ)": 1.7, "rev-vdW-DF2": 1.43, "RPBE": 1.23, "ωB97M-V": 1.84}, {"member": "PH₃(g) + H* → PH₂* + H₂(g)", "r²SCAN+rVV10": 2.1, "CCSD(T) on a cluster": 2.57, "HSE06-D3(BJ)": 2.18, "rev-vdW-DF2": 1.92, "RPBE": 1.95, "ωB97M-V": 2.61}, {"member": "Si(SiH₃)₄(g) + H* → Si(SiH₃)₃* + SiH₄(g)", "note": "No path was found."}, {"member": "SiCl₄(g) + H* → SiCl₃* + HCl(g)", "note": "No path was found."}, {"member": "SiHCl₃(g) + H* → SiHCl₂* + HCl(g)", "r²SCAN+rVV10": 1.73, "CCSD(T) on a cluster": 2.03, "HSE06-D3(BJ)": 1.73, "rev-vdW-DF2": 1.56, "RPBE": 1.93, "ωB97M-V": 2.0}, {"member": "SiH₂Cl₂(g) + H* → SiHCl₂* + H₂(g)", "note": "Its own record lists a doubt.", "r²SCAN+rVV10": 2.12, "CCSD(T) on a cluster": 2.51, "HSE06-D3(BJ)": 2.13, "rev-vdW-DF2": 2.03, "RPBE": 2.23, "ωB97M-V": 2.5}, {"member": "SiH₂Cl₂(g) + H* → SiH₂Cl* + HCl(g)", "r²SCAN+rVV10": 1.67, "CCSD(T) on a cluster": 1.97, "HSE06-D3(BJ)": 1.69, "rev-vdW-DF2": 1.53, "RPBE": 1.83, "ωB97M-V": 1.94}, {"member": "SiH₃CH₃(g) + H* → SiH₂CH₃* + H₂(g)", "r²SCAN+rVV10": 2.28, "CCSD(T) on a cluster": 2.65, "HSE06-D3(BJ)": 2.29, "rev-vdW-DF2": 2.14, "RPBE": 2.28, "ωB97M-V": 2.66}, {"member": "SiH₄(g) + H* → SiH₃* + H₂(g)", "r²SCAN+rVV10": 2.4, "CCSD(T) on a cluster": 2.63, "HSE06-D3(BJ)": 2.47, "rev-vdW-DF2": 2.29, "RPBE": 2.21, "ωB97M-V": 2.57}, {"member": "Si₂Cl₆(g) + H* → SiCl₃* + SiHCl₃(g)", "note": "No path was found."}, {"member": "Si₂H₆(g) + H* → SiH₃* + SiH₄(g)", "r²SCAN+rVV10": 2.22, "CCSD(T) on a cluster": 2.54, "HSE06-D3(BJ)": 2.24, "rev-vdW-DF2": 2.01, "RPBE": 2.08, "ωB97M-V": 2.58}, {"member": "Si₂H₆(g) + H* → Si₂H₅* + H₂(g)", "r²SCAN+rVV10": 2.19, "CCSD(T) on a cluster": 2.41, "HSE06-D3(BJ)": 2.26, "rev-vdW-DF2": 2.09, "RPBE": 1.93, "ωB97M-V": 2.34}, {"member": "Si₃H₈(g) + H* → SiH₃* + Si₂H₆(g)", "note": "Its own record lists a doubt.", "r²SCAN+rVV10": 1.89, "CCSD(T) on a cluster": 2.04, "HSE06-D3(BJ)": 1.92, "rev-vdW-DF2": 1.73, "RPBE": 1.58, "ωB97M-V": 1.96}, {"member": "Si₃H₈(g) + H* → Si₂H₅* + SiH₄(g)", "r²SCAN+rVV10": 1.85, "CCSD(T) on a cluster": 2.03, "HSE06-D3(BJ)": 1.85, "rev-vdW-DF2": 1.68, "RPBE": 1.52, "ωB97M-V": 1.94}, {"member": "SnCl₄(g) + H* → SnCl₃* + HCl(g)", "note": "No path was found."}, {"member": "SnH₄(g) + H* → SnH₃* + H₂(g)", "r²SCAN+rVV10": 1.65, "CCSD(T) on a cluster": 2.02, "HSE06-D3(BJ)": 1.7, "rev-vdW-DF2": 1.42, "RPBE": 1.5, "ωB97M-V on a cluster": 2.05}], "agreement": {"margin": 0.03, "all methods but CCSD(T) on a cluster and RPBE and ωB97M-V on a cluster": {"on_each_member's_sign": {"agree": 17, "disagree": 0}, "on_each_pair's_order": {"agree": 109, "disagree": 11, "too_close_to_tell": 16}}, "all methods": {"on_each_member's_sign": {"agree": 17, "disagree": 0}, "on_each_pair's_order": {"agree": 100, "disagree": 20, "too_close_to_tell": 16}}, "HSE06-D3(BJ) against r²SCAN+rVV10": {"on_each_member's_sign": {"agree": 17, "disagree": 0}, "on_each_pair's_order": {"agree": 124, "disagree": 0, "too_close_to_tell": 12}, "mean_difference": 0.0435, "mean_absolute_difference_as_percent_of_the_mean_size": 2.4, "mean_absolute_difference_in_changes_between_members_as_percent_of_their_mean_size": 7.8}, "rev-vdW-DF2 against r²SCAN+rVV10": {"on_each_member's_sign": {"agree": 17, "disagree": 0}, "on_each_pair's_order": {"agree": 128, "disagree": 0, "too_close_to_tell": 8}, "mean_difference": -0.146, "mean_absolute_difference_as_percent_of_the_mean_size": 8.0, "mean_absolute_difference_in_changes_between_members_as_percent_of_their_mean_size": 13.9}, "ωB97M-V against r²SCAN+rVV10": {"on_each_member's_sign": {"agree": 16, "disagree": 0}, "on_each_pair's_order": {"agree": 102, "disagree": 8, "too_close_to_tell": 10}, "mean_difference": 0.274, "mean_absolute_difference_as_percent_of_the_mean_size": 15.0, "mean_absolute_difference_in_changes_between_members_as_percent_of_their_mean_size": 32.4}, "RPBE against r²SCAN+rVV10": {"on_each_member's_sign": {"agree": 17, "disagree": 0}, "on_each_pair's_order": {"agree": 113, "disagree": 11, "too_close_to_tell": 12}, "mean_difference": -0.112, "mean_absolute_difference_as_percent_of_the_mean_size": 9.6, "mean_absolute_difference_in_changes_between_members_as_percent_of_their_mean_size": 42.8}, "CCSD(T) on a cluster against r²SCAN+rVV10": {"on_each_member's_sign": {"agree": 16, "disagree": 0}, "on_each_pair's_order": {"agree": 103, "disagree": 3, "too_close_to_tell": 14}, "mean_difference": 0.288, "mean_absolute_difference_as_percent_of_the_mean_size": 16.0, "mean_absolute_difference_in_changes_between_members_as_percent_of_their_mean_size": 23.9}}}, {"quantity": "the largest rise on the whole way from the reactants to the products, any desorption included, in eV", "methods_and_checks": [{"for": ["AsH₃(g) + H* → AsH₂* + H₂(g)", "BCl₃(g) + H* → BCl₂* + HCl(g)", "Ga(CH₃)₃(g) + H* → Ga(CH₃)₂* + CH₄(g)", "GaCl₃(g) + H* → GaCl₂* + HCl(g)", "GeH₃SiH₃(g) + H* → GeH₃* + SiH₄(g)", "GeH₃SiH₃(g) + H* → SiH₃* + GeH₄(g)", "Ge₂H₆(g) + H* → GeH₃* + GeH₄(g)", "PH₃(g) + H* → PH₂* + H₂(g)", "SiHCl₃(g) + H* → SiHCl₂* + HCl(g)", "SiH₂Cl₂(g) + H* → SiHCl₂* + H₂(g)", "SiH₂Cl₂(g) + H* → SiH₂Cl* + HCl(g)", "SiH₃CH₃(g) + H* → SiH₂CH₃* + H₂(g)", "SiH₄(g) + H* → SiH₃* + H₂(g)", "Si₂H₆(g) + H* → SiH₃* + SiH₄(g)", "Si₂H₆(g) + H* → Si₂H₅* + H₂(g)", "Si₃H₈(g) + H* → SiH₃* + Si₂H₆(g)", "Si₃H₈(g) + H* → Si₂H₅* + SiH₄(g)", "SnH₄(g) + H* → SnH₃* + H₂(g)"], "about": "Plane-wave PAW DFT on slabs in the DFT code, with no zero-point terms. A learned potential proposed the structures, r²SCAN+rVV10 converged them, and any other method is a single point on those. This sort of step hasn't been checked against measurements. Where 17 of our saddles' energies from the gas were set against experiments, mostly for small molecules on silicon and metals, r²SCAN+rVV10 was off by 0.38 eV on average (70% of their mean size), and too low in 16. On the same structures the error was 0.30 eV (55%) in rev-vdW-DF2, 0.28 eV (51%) in RPBE. RPBE has no dispersion term, so can put a state that dispersion binds, as it does a large adsorbed molecule, far too high. The methods' agreement is therefore also counted without it. A value “on a cluster” is a hybrid's on the slab, corrected to the named method on a cluster that is cut from it, and so isn't independent of that hybrid's."}, {"for": ["BH₃(g) + H* → BH₂* + H₂(g)", "GeCl₄(g) + H* → GeCl₃* + HCl(g)", "GeH₄(g) + H* → GeH₃* + H₂(g)", "Si(SiH₃)₄(g) + H* → Si(SiH₃)₃* + SiH₄(g)", "SiCl₄(g) + H* → SiCl₃* + HCl(g)", "Si₂Cl₆(g) + H* → SiCl₃* + SiHCl₃(g)", "SnCl₄(g) + H* → SnCl₃* + HCl(g)"], "about": "Plane-wave PAW DFT on slabs in the DFT code, with no zero-point terms. A learned potential proposed the structures, r²SCAN+rVV10 converged them, and any other method is a single point on those. This sort of step hasn't been checked against measurements. Where 17 of our saddles' energies from the gas were set against experiments, mostly for small molecules on silicon and metals, r²SCAN+rVV10 was off by 0.38 eV on average (70% of their mean size), and too low in 16. On the same structures the error was 0.30 eV (55%) in rev-vdW-DF2, 0.28 eV (51%) in RPBE. RPBE has no dispersion term, so can put a state that dispersion binds, as it does a large adsorbed molecule, far too high. The methods' agreement is therefore also counted without it."}], "members": [{"member": "AsH₃(g) + H* → AsH₂* + H₂(g)", "r²SCAN+rVV10": 1.83, "CCSD(T) on a cluster": 2.27, "HSE06-D3(BJ)": 1.94, "rev-vdW-DF2": 1.6, "RPBE": 1.8, "ωB97M-V": 2.36}, {"member": "BCl₃(g) + H* → BCl₂* + HCl(g)", "r²SCAN+rVV10": 1.35, "CCSD(T) on a cluster": 1.5, "HSE06-D3(BJ)": 1.4, "rev-vdW-DF2": 1.3, "RPBE": 1.76, "ωB97M-V": 1.55}, {"member": "BH₃(g) + H* → BH₂* + H₂(g)", "note": "No path was found."}, {"member": "Ga(CH₃)₃(g) + H* → Ga(CH₃)₂* + CH₄(g)", "r²SCAN+rVV10": 0.85, "CCSD(T) on a cluster": 1.11, "HSE06-D3(BJ)": 0.9, "rev-vdW-DF2": 0.79, "RPBE": 1.19, "ωB97M-V": 1.18}, {"member": "GaCl₃(g) + H* → GaCl₂* + HCl(g)", "note": "Its own record lists a doubt.", "r²SCAN+rVV10": 1.14, "CCSD(T) on a cluster": 1.39, "HSE06-D3(BJ)": 1.17, "rev-vdW-DF2": 1.05, "RPBE": 1.13, "ωB97M-V": 1.43}, {"member": "GeCl₄(g) + H* → GeCl₃* + HCl(g)", "note": "No path was found."}, {"member": "GeH₃SiH₃(g) + H* → GeH₃* + SiH₄(g)", "note": "Its own record lists a doubt. One of its bonds parts where no saddle was located, so its value may be too low.", "r²SCAN+rVV10": 1.53, "CCSD(T) on a cluster": 1.64, "HSE06-D3(BJ)": 1.56, "rev-vdW-DF2": 1.41, "RPBE": 1.83, "ωB97M-V": 1.61}, {"member": "GeH₃SiH₃(g) + H* → SiH₃* + GeH₄(g)", "note": "Its value was withheld."}, {"member": "GeH₄(g) + H* → GeH₃* + H₂(g)", "note": "Its own record lists a doubt.", "r²SCAN+rVV10": 2.08, "HSE06-D3(BJ)": 2.15, "rev-vdW-DF2": 1.93, "RPBE": 2.18, "ωB97M-V": 2.26}, {"member": "Ge₂H₆(g) + H* → GeH₃* + GeH₄(g)", "r²SCAN+rVV10": 1.63, "CCSD(T) on a cluster": 1.84, "HSE06-D3(BJ)": 1.7, "rev-vdW-DF2": 1.43, "RPBE": 1.61, "ωB97M-V": 1.84}, {"member": "PH₃(g) + H* → PH₂* + H₂(g)", "r²SCAN+rVV10": 2.1, "CCSD(T) on a cluster": 2.57, "HSE06-D3(BJ)": 2.18, "rev-vdW-DF2": 1.92, "RPBE": 2.15, "ωB97M-V": 2.61}, {"member": "Si(SiH₃)₄(g) + H* → Si(SiH₃)₃* + SiH₄(g)", "note": "No path was found."}, {"member": "SiCl₄(g) + H* → SiCl₃* + HCl(g)", "note": "No path was found."}, {"member": "SiHCl₃(g) + H* → SiHCl₂* + HCl(g)", "r²SCAN+rVV10": 1.73, "CCSD(T) on a cluster": 2.03, "HSE06-D3(BJ)": 1.73, "rev-vdW-DF2": 1.56, "RPBE": 2.35, "ωB97M-V": 2.0}, {"member": "SiH₂Cl₂(g) + H* → SiHCl₂* + H₂(g)", "note": "Its own record lists a doubt.", "r²SCAN+rVV10": 2.12, "CCSD(T) on a cluster": 2.51, "HSE06-D3(BJ)": 2.13, "rev-vdW-DF2": 2.03, "RPBE": 2.48, "ωB97M-V": 2.5}, {"member": "SiH₂Cl₂(g) + H* → SiH₂Cl* + HCl(g)", "r²SCAN+rVV10": 1.67, "CCSD(T) on a cluster": 1.97, "HSE06-D3(BJ)": 1.69, "rev-vdW-DF2": 1.53, "RPBE": 2.1, "ωB97M-V": 1.94}, {"member": "SiH₃CH₃(g) + H* → SiH₂CH₃* + H₂(g)", "r²SCAN+rVV10": 2.28, "CCSD(T) on a cluster": 2.65, "HSE06-D3(BJ)": 2.29, "rev-vdW-DF2": 2.14, "RPBE": 2.48, "ωB97M-V": 2.66}, {"member": "SiH₄(g) + H* → SiH₃* + H₂(g)", "r²SCAN+rVV10": 2.4, "CCSD(T) on a cluster": 2.63, "HSE06-D3(BJ)": 2.47, "rev-vdW-DF2": 2.29, "RPBE": 2.38, "ωB97M-V": 2.57}, {"member": "Si₂Cl₆(g) + H* → SiCl₃* + SiHCl₃(g)", "note": "No path was found."}, {"member": "Si₂H₆(g) + H* → SiH₃* + SiH₄(g)", "r²SCAN+rVV10": 2.22, "CCSD(T) on a cluster": 2.54, "HSE06-D3(BJ)": 2.24, "rev-vdW-DF2": 2.01, "RPBE": 2.45, "ωB97M-V": 2.58}, {"member": "Si₂H₆(g) + H* → Si₂H₅* + H₂(g)", "r²SCAN+rVV10": 2.19, "CCSD(T) on a cluster": 2.41, "HSE06-D3(BJ)": 2.26, "rev-vdW-DF2": 2.09, "RPBE": 2.29, "ωB97M-V": 2.34}, {"member": "Si₃H₈(g) + H* → SiH₃* + Si₂H₆(g)", "note": "Its own record lists a doubt.", "r²SCAN+rVV10": 1.89, "CCSD(T) on a cluster": 2.04, "HSE06-D3(BJ)": 1.92, "rev-vdW-DF2": 1.73, "RPBE": 1.99, "ωB97M-V": 1.96}, {"member": "Si₃H₈(g) + H* → Si₂H₅* + SiH₄(g)", "r²SCAN+rVV10": 1.85, "CCSD(T) on a cluster": 2.03, "HSE06-D3(BJ)": 1.85, "rev-vdW-DF2": 1.68, "RPBE": 1.94, "ωB97M-V": 1.94}, {"member": "SnCl₄(g) + H* → SnCl₃* + HCl(g)", "note": "No path was found."}, {"member": "SnH₄(g) + H* → SnH₃* + H₂(g)", "r²SCAN+rVV10": 1.65, "CCSD(T) on a cluster": 2.02, "HSE06-D3(BJ)": 1.7, "rev-vdW-DF2": 1.42, "RPBE": 1.71, "ωB97M-V on a cluster": 2.05}], "agreement": {"margin": 0.03, "all methods but CCSD(T) on a cluster and RPBE and ωB97M-V on a cluster": {"on_each_member's_sign": {"agree": 18, "disagree": 0}, "on_each_pair's_order": {"agree": 124, "disagree": 11, "too_close_to_tell": 18}}, "all methods": {"on_each_member's_sign": {"agree": 18, "disagree": 0}, "on_each_pair's_order": {"agree": 109, "disagree": 26, "too_close_to_tell": 18}}, "HSE06-D3(BJ) against r²SCAN+rVV10": {"on_each_member's_sign": {"agree": 18, "disagree": 0}, "on_each_pair's_order": {"agree": 141, "disagree": 0, "too_close_to_tell": 12}, "mean_difference": 0.0428, "mean_absolute_difference_as_percent_of_the_mean_size": 2.4, "mean_absolute_difference_in_changes_between_members_as_percent_of_their_mean_size": 7.6}, "rev-vdW-DF2 against r²SCAN+rVV10": {"on_each_member's_sign": {"agree": 18, "disagree": 0}, "on_each_pair's_order": {"agree": 143, "disagree": 0, "too_close_to_tell": 10}, "mean_difference": -0.144, "mean_absolute_difference_as_percent_of_the_mean_size": 8.0, "mean_absolute_difference_in_changes_between_members_as_percent_of_their_mean_size": 13.6}, "ωB97M-V against r²SCAN+rVV10": {"on_each_member's_sign": {"agree": 17, "disagree": 0}, "on_each_pair's_order": {"agree": 118, "disagree": 8, "too_close_to_tell": 10}, "mean_difference": 0.263, "mean_absolute_difference_as_percent_of_the_mean_size": 14.5, "mean_absolute_difference_in_changes_between_members_as_percent_of_their_mean_size": 33.5}, "RPBE against r²SCAN+rVV10": {"on_each_member's_sign": {"agree": 18, "disagree": 0}, "on_each_pair's_order": {"agree": 124, "disagree": 18, "too_close_to_tell": 11}, "mean_difference": 0.184, "mean_absolute_difference_as_percent_of_the_mean_size": 10.7, "mean_absolute_difference_in_changes_between_members_as_percent_of_their_mean_size": 45.4}, "CCSD(T) on a cluster against r²SCAN+rVV10": {"on_each_member's_sign": {"agree": 17, "disagree": 0}, "on_each_pair's_order": {"agree": 119, "disagree": 3, "too_close_to_tell": 14}, "mean_difference": 0.278, "mean_absolute_difference_as_percent_of_the_mean_size": 15.5, "mean_absolute_difference_in_changes_between_members_as_percent_of_their_mean_size": 25.7}}}, {"quantity": "the saddle's energy from the gas, in eV", "methods_and_checks": [{"for": ["AsH₃(g) + H* → AsH₂* + H₂(g)", "BCl₃(g) + H* → BCl₂* + HCl(g)", "Ga(CH₃)₃(g) + H* → Ga(CH₃)₂* + CH₄(g)", "GaCl₃(g) + H* → GaCl₂* + HCl(g)", "GeH₃SiH₃(g) + H* → GeH₃* + SiH₄(g)", "GeH₃SiH₃(g) + H* → SiH₃* + GeH₄(g)", "Ge₂H₆(g) + H* → GeH₃* + GeH₄(g)", "PH₃(g) + H* → PH₂* + H₂(g)", "SiHCl₃(g) + H* → SiHCl₂* + HCl(g)", "SiH₂Cl₂(g) + H* → SiHCl₂* + H₂(g)", "SiH₂Cl₂(g) + H* → SiH₂Cl* + HCl(g)", "SiH₃CH₃(g) + H* → SiH₂CH₃* + H₂(g)", "SiH₄(g) + H* → SiH₃* + H₂(g)", "Si₂H₆(g) + H* → SiH₃* + SiH₄(g)", "Si₂H₆(g) + H* → Si₂H₅* + H₂(g)", "Si₃H₈(g) + H* → SiH₃* + Si₂H₆(g)", "Si₃H₈(g) + H* → Si₂H₅* + SiH₄(g)", "SnH₄(g) + H* → SnH₃* + H₂(g)"], "about": "Plane-wave PAW DFT on slabs in the DFT code, with no zero-point terms. A learned potential proposed the structures, r²SCAN+rVV10 converged them, and any other method is a single point on those. This sort of step hasn't been checked against measurements. Where 17 of our saddles' energies from the gas were set against experiments, mostly for small molecules on silicon and metals, r²SCAN+rVV10 was off by 0.38 eV on average (70% of their mean size), and too low in 16. On the same structures the error was 0.30 eV (55%) in rev-vdW-DF2, 0.28 eV (51%) in RPBE. RPBE has no dispersion term, so can put a state that dispersion binds, as it does a large adsorbed molecule, far too high. The methods' agreement is therefore also counted without it. A value “on a cluster” is a hybrid's on the slab, corrected to the named method on a cluster that is cut from it, and so isn't independent of that hybrid's."}, {"for": ["BH₃(g) + H* → BH₂* + H₂(g)", "GeCl₄(g) + H* → GeCl₃* + HCl(g)", "GeH₄(g) + H* → GeH₃* + H₂(g)", "Si(SiH₃)₄(g) + H* → Si(SiH₃)₃* + SiH₄(g)", "SiCl₄(g) + H* → SiCl₃* + HCl(g)", "Si₂Cl₆(g) + H* → SiCl₃* + SiHCl₃(g)", "SnCl₄(g) + H* → SnCl₃* + HCl(g)"], "about": "Plane-wave PAW DFT on slabs in the DFT code, with no zero-point terms. A learned potential proposed the structures, r²SCAN+rVV10 converged them, and any other method is a single point on those. This sort of step hasn't been checked against measurements. Where 17 of our saddles' energies from the gas were set against experiments, mostly for small molecules on silicon and metals, r²SCAN+rVV10 was off by 0.38 eV on average (70% of their mean size), and too low in 16. On the same structures the error was 0.30 eV (55%) in rev-vdW-DF2, 0.28 eV (51%) in RPBE. RPBE has no dispersion term, so can put a state that dispersion binds, as it does a large adsorbed molecule, far too high. The methods' agreement is therefore also counted without it."}], "members": [{"member": "AsH₃(g) + H* → AsH₂* + H₂(g)", "r²SCAN+rVV10": 1.63, "CCSD(T) on a cluster": 2.0, "HSE06-D3(BJ)": 1.61, "rev-vdW-DF2": 1.42, "RPBE": 1.8, "ωB97M-V": 2.09}, {"member": "BCl₃(g) + H* → BCl₂* + HCl(g)", "r²SCAN+rVV10": 1.05, "CCSD(T) on a cluster": 1.26, "HSE06-D3(BJ)": 0.97, "rev-vdW-DF2": 1.01, "RPBE": 1.76, "ωB97M-V": 1.3}, {"member": "BH₃(g) + H* → BH₂* + H₂(g)", "note": "No path was found."}, {"member": "Ga(CH₃)₃(g) + H* → Ga(CH₃)₂* + CH₄(g)", "r²SCAN+rVV10": 0.38, "CCSD(T) on a cluster": 0.6, "HSE06-D3(BJ)": 0.32, "rev-vdW-DF2": 0.39, "RPBE": 1.19, "ωB97M-V": 0.69}, {"member": "GaCl₃(g) + H* → GaCl₂* + HCl(g)", "note": "Its own record lists a doubt.", "r²SCAN+rVV10": 0.31, "CCSD(T) on a cluster": 0.58, "HSE06-D3(BJ)": 0.2, "rev-vdW-DF2": 0.32, "RPBE": 1.13, "ωB97M-V": 0.61}, {"member": "GeCl₄(g) + H* → GeCl₃* + HCl(g)", "note": "No path was found."}, {"member": "GeH₃SiH₃(g) + H* → GeH₃* + SiH₄(g)", "note": "Only a part of the step has a saddle."}, {"member": "GeH₃SiH₃(g) + H* → SiH₃* + GeH₄(g)", "note": "Its value was withheld."}, {"member": "GeH₄(g) + H* → GeH₃* + H₂(g)", "note": "Its own record lists a doubt.", "r²SCAN+rVV10": 1.87, "HSE06-D3(BJ)": 1.83, "rev-vdW-DF2": 1.74, "RPBE": 2.18, "ωB97M-V": 1.97}, {"member": "Ge₂H₆(g) + H* → GeH₃* + GeH₄(g)", "r²SCAN+rVV10": 1.25, "CCSD(T) on a cluster": 1.32, "HSE06-D3(BJ)": 1.13, "rev-vdW-DF2": 1.1, "RPBE": 1.61, "ωB97M-V": 1.32}, {"member": "PH₃(g) + H* → PH₂* + H₂(g)", "r²SCAN+rVV10": 1.88, "CCSD(T) on a cluster": 2.27, "HSE06-D3(BJ)": 1.85, "rev-vdW-DF2": 1.72, "RPBE": 2.15, "ωB97M-V": 2.31}, {"member": "Si(SiH₃)₄(g) + H* → Si(SiH₃)₃* + SiH₄(g)", "note": "No path was found."}, {"member": "SiCl₄(g) + H* → SiCl₃* + HCl(g)", "note": "No path was found."}, {"member": "SiHCl₃(g) + H* → SiHCl₂* + HCl(g)", "r²SCAN+rVV10": 1.42, "CCSD(T) on a cluster": 1.62, "HSE06-D3(BJ)": 1.26, "rev-vdW-DF2": 1.3, "RPBE": 2.35, "ωB97M-V": 1.57}, {"member": "SiH₂Cl₂(g) + H* → SiHCl₂* + H₂(g)", "note": "Its own record lists a doubt.", "r²SCAN+rVV10": 1.85, "CCSD(T) on a cluster": 2.18, "HSE06-D3(BJ)": 1.74, "rev-vdW-DF2": 1.79, "RPBE": 2.48, "ωB97M-V": 2.15}, {"member": "SiH₂Cl₂(g) + H* → SiH₂Cl* + HCl(g)", "r²SCAN+rVV10": 1.38, "CCSD(T) on a cluster": 1.61, "HSE06-D3(BJ)": 1.25, "rev-vdW-DF2": 1.27, "RPBE": 2.1, "ωB97M-V": 1.57}, {"member": "SiH₃CH₃(g) + H* → SiH₂CH₃* + H₂(g)", "r²SCAN+rVV10": 2.03, "CCSD(T) on a cluster": 2.32, "HSE06-D3(BJ)": 1.92, "rev-vdW-DF2": 1.9, "RPBE": 2.48, "ωB97M-V": 2.32}, {"member": "SiH₄(g) + H* → SiH₃* + H₂(g)", "r²SCAN+rVV10": 2.19, "CCSD(T) on a cluster": 2.36, "HSE06-D3(BJ)": 2.15, "rev-vdW-DF2": 2.1, "RPBE": 2.38, "ωB97M-V": 2.3}, {"member": "Si₂Cl₆(g) + H* → SiCl₃* + SiHCl₃(g)", "note": "No path was found."}, {"member": "Si₂H₆(g) + H* → SiH₃* + SiH₄(g)", "r²SCAN+rVV10": 1.85, "CCSD(T) on a cluster": 2.04, "HSE06-D3(BJ)": 1.68, "rev-vdW-DF2": 1.67, "RPBE": 2.45, "ωB97M-V": 2.07}, {"member": "Si₂H₆(g) + H* → Si₂H₅* + H₂(g)", "r²SCAN+rVV10": 1.82, "CCSD(T) on a cluster": 1.91, "HSE06-D3(BJ)": 1.7, "rev-vdW-DF2": 1.74, "RPBE": 2.29, "ωB97M-V": 1.84}, {"member": "Si₃H₈(g) + H* → SiH₃* + Si₂H₆(g)", "note": "Its own record lists a doubt.", "r²SCAN+rVV10": 1.43, "CCSD(T) on a cluster": 1.44, "HSE06-D3(BJ)": 1.23, "rev-vdW-DF2": 1.3, "RPBE": 1.99, "ωB97M-V": 1.34}, {"member": "Si₃H₈(g) + H* → Si₂H₅* + SiH₄(g)", "r²SCAN+rVV10": 1.4, "CCSD(T) on a cluster": 1.42, "HSE06-D3(BJ)": 1.16, "rev-vdW-DF2": 1.25, "RPBE": 1.94, "ωB97M-V": 1.32}, {"member": "SnCl₄(g) + H* → SnCl₃* + HCl(g)", "note": "No path was found."}, {"member": "SnH₄(g) + H* → SnH₃* + H₂(g)", "r²SCAN+rVV10": 1.41, "CCSD(T) on a cluster": 1.67, "HSE06-D3(BJ)": 1.32, "rev-vdW-DF2": 1.21, "RPBE": 1.71, "ωB97M-V on a cluster": 1.69}], "agreement": {"margin": 0.03, "all methods but CCSD(T) on a cluster and RPBE and ωB97M-V on a cluster": {"on_each_member's_sign": {"agree": 17, "disagree": 0}, "on_each_pair's_order": {"agree": 106, "disagree": 11, "too_close_to_tell": 19}}, "all methods": {"on_each_member's_sign": {"agree": 17, "disagree": 0}, "on_each_pair's_order": {"agree": 92, "disagree": 26, "too_close_to_tell": 18}}, "HSE06-D3(BJ) against r²SCAN+rVV10": {"on_each_member's_sign": {"agree": 17, "disagree": 0}, "on_each_pair's_order": {"agree": 117, "disagree": 0, "too_close_to_tell": 19}, "mean_difference": -0.108, "mean_absolute_difference_as_percent_of_the_mean_size": 7.3, "mean_absolute_difference_in_changes_between_members_as_percent_of_their_mean_size": 12.3}, "rev-vdW-DF2 against r²SCAN+rVV10": {"on_each_member's_sign": {"agree": 17, "disagree": 0}, "on_each_pair's_order": {"agree": 116, "disagree": 0, "too_close_to_tell": 20}, "mean_difference": -0.113, "mean_absolute_difference_as_percent_of_the_mean_size": 7.8, "mean_absolute_difference_in_changes_between_members_as_percent_of_their_mean_size": 13.0}, "ωB97M-V against r²SCAN+rVV10": {"on_each_member's_sign": {"agree": 16, "disagree": 0}, "on_each_pair's_order": {"agree": 96, "disagree": 3, "too_close_to_tell": 21}, "mean_difference": 0.189, "mean_absolute_difference_as_percent_of_the_mean_size": 14.2, "mean_absolute_difference_in_changes_between_members_as_percent_of_their_mean_size": 31.9}, "RPBE against r²SCAN+rVV10": {"on_each_member's_sign": {"agree": 17, "disagree": 0}, "on_each_pair's_order": {"agree": 102, "disagree": 15, "too_close_to_tell": 19}, "mean_difference": 0.52, "mean_absolute_difference_as_percent_of_the_mean_size": 35.1, "mean_absolute_difference_in_changes_between_members_as_percent_of_their_mean_size": 47.9}, "CCSD(T) on a cluster against r²SCAN+rVV10": {"on_each_member's_sign": {"agree": 16, "disagree": 0}, "on_each_pair's_order": {"agree": 103, "disagree": 2, "too_close_to_tell": 15}, "mean_difference": 0.208, "mean_absolute_difference_as_percent_of_the_mean_size": 14.3, "mean_absolute_difference_in_changes_between_members_as_percent_of_their_mean_size": 22.9}}}, {"quantity": "the adsorption energy, in eV", "methods_and_checks": [{"for": ["AsH₃(g) + H* → AsH₂* + H₂(g)", "BCl₃(g) + H* → BCl₂* + HCl(g)", "Ga(CH₃)₃(g) + H* → Ga(CH₃)₂* + CH₄(g)", "GaCl₃(g) + H* → GaCl₂* + HCl(g)", "GeH₃SiH₃(g) + H* → GeH₃* + SiH₄(g)", "GeH₃SiH₃(g) + H* → SiH₃* + GeH₄(g)", "Ge₂H₆(g) + H* → GeH₃* + GeH₄(g)", "PH₃(g) + H* → PH₂* + H₂(g)", "SiHCl₃(g) + H* → SiHCl₂* + HCl(g)", "SiH₂Cl₂(g) + H* → SiHCl₂* + H₂(g)", "SiH₂Cl₂(g) + H* → SiH₂Cl* + HCl(g)", "SiH₃CH₃(g) + H* → SiH₂CH₃* + H₂(g)", "SiH₄(g) + H* → SiH₃* + H₂(g)", "Si₂H₆(g) + H* → SiH₃* + SiH₄(g)", "Si₂H₆(g) + H* → Si₂H₅* + H₂(g)", "Si₃H₈(g) + H* → SiH₃* + Si₂H₆(g)", "Si₃H₈(g) + H* → Si₂H₅* + SiH₄(g)", "SnH₄(g) + H* → SnH₃* + H₂(g)"], "about": "Plane-wave PAW DFT on slabs in the DFT code, with no zero-point terms. A learned potential proposed the structures, r²SCAN+rVV10 converged them, and any other method is a single point on those. This sort of step hasn't been checked against measurements. Where 17 of our saddles' energies from the gas were set against experiments, mostly for small molecules on silicon and metals, r²SCAN+rVV10 was off by 0.38 eV on average (70% of their mean size), and too low in 16. On the same structures the error was 0.30 eV (55%) in rev-vdW-DF2, 0.28 eV (51%) in RPBE. RPBE has no dispersion term, so can put a state that dispersion binds, as it does a large adsorbed molecule, far too high. The methods' agreement is therefore also counted without it. A value “on a cluster” is a hybrid's on the slab, corrected to the named method on a cluster that is cut from it, and so isn't independent of that hybrid's."}, {"for": ["GeH₄(g) + H* → GeH₃* + H₂(g)", "Si(SiH₃)₄(g) + H* → Si(SiH₃)₃* + SiH₄(g)", "Si₂Cl₆(g) + H* → SiCl₃* + SiHCl₃(g)", "SnCl₄(g) + H* → SnCl₃* + HCl(g)"], "about": "Plane-wave PAW DFT on slabs in the DFT code, with no zero-point terms. A learned potential proposed the structures, r²SCAN+rVV10 converged them, and any other method is a single point on those. This sort of step hasn't been checked against measurements. Where 17 of our saddles' energies from the gas were set against experiments, mostly for small molecules on silicon and metals, r²SCAN+rVV10 was off by 0.38 eV on average (70% of their mean size), and too low in 16. On the same structures the error was 0.30 eV (55%) in rev-vdW-DF2, 0.28 eV (51%) in RPBE. RPBE has no dispersion term, so can put a state that dispersion binds, as it does a large adsorbed molecule, far too high. The methods' agreement is therefore also counted without it."}], "members": [{"member": "AsH₃(g) + H* → AsH₂* + H₂(g)", "r²SCAN+rVV10": -0.21, "CCSD(T) on a cluster": -0.27, "HSE06-D3(BJ)": -0.33, "rev-vdW-DF2": -0.19, "RPBE": 0.2, "ωB97M-V": -0.27}, {"member": "BCl₃(g) + H* → BCl₂* + HCl(g)", "r²SCAN+rVV10": -0.3, "CCSD(T) on a cluster": -0.24, "HSE06-D3(BJ)": -0.43, "rev-vdW-DF2": -0.29, "RPBE": 0.48, "ωB97M-V": -0.25}, {"member": "Ga(CH₃)₃(g) + H* → Ga(CH₃)₂* + CH₄(g)", "r²SCAN+rVV10": -0.47, "CCSD(T) on a cluster": -0.51, "HSE06-D3(BJ)": -0.58, "rev-vdW-DF2": -0.41, "RPBE": 0.27, "ωB97M-V": -0.49}, {"member": "GaCl₃(g) + H* → GaCl₂* + HCl(g)", "note": "Its own record lists a doubt.", "r²SCAN+rVV10": -0.83, "CCSD(T) on a cluster": -0.81, "HSE06-D3(BJ)": -0.97, "rev-vdW-DF2": -0.73, "RPBE": 0.12, "ωB97M-V": -0.82}, {"member": "GeH₃SiH₃(g) + H* → GeH₃* + SiH₄(g)", "note": "Its own record lists a doubt.", "r²SCAN+rVV10": -0.37, "CCSD(T) on a cluster": -0.51, "HSE06-D3(BJ)": -0.57, "rev-vdW-DF2": -0.33, "RPBE": 0.37, "ωB97M-V": -0.51}, {"member": "GeH₃SiH₃(g) + H* → SiH₃* + GeH₄(g)", "note": "Its own record lists a doubt.", "r²SCAN+rVV10": -0.37, "CCSD(T) on a cluster": -0.5, "HSE06-D3(BJ)": -0.56, "rev-vdW-DF2": -0.34, "RPBE": 0.36, "ωB97M-V": -0.51}, {"member": "GeH₄(g) + H* → GeH₃* + H₂(g)", "note": "Its own record lists a doubt.", "r²SCAN+rVV10": -0.21, "HSE06-D3(BJ)": -0.32, "rev-vdW-DF2": -0.19, "RPBE": 0.18, "ωB97M-V": -0.28}, {"member": "Ge₂H₆(g) + H* → GeH₃* + GeH₄(g)", "r²SCAN+rVV10": -0.38, "CCSD(T) on a cluster": -0.51, "HSE06-D3(BJ)": -0.57, "rev-vdW-DF2": -0.33, "RPBE": 0.38, "ωB97M-V": -0.51}, {"member": "PH₃(g) + H* → PH₂* + H₂(g)", "r²SCAN+rVV10": -0.23, "CCSD(T) on a cluster": -0.3, "HSE06-D3(BJ)": -0.33, "rev-vdW-DF2": -0.2, "RPBE": 0.2, "ωB97M-V": -0.3}, {"member": "Si(SiH₃)₄(g) + H* → Si(SiH₃)₃* + SiH₄(g)", "r²SCAN+rVV10": -0.53, "HSE06-D3(BJ)": -0.82, "rev-vdW-DF2": -0.52, "RPBE": 0.47, "ωB97M-V": -0.72}, {"member": "SiHCl₃(g) + H* → SiHCl₂* + HCl(g)", "r²SCAN+rVV10": -0.32, "CCSD(T) on a cluster": -0.41, "HSE06-D3(BJ)": -0.47, "rev-vdW-DF2": -0.26, "RPBE": 0.41, "ωB97M-V": -0.42}, {"member": "SiH₂Cl₂(g) + H* → SiHCl₂* + H₂(g)", "note": "Its own record lists a doubt.", "r²SCAN+rVV10": -0.27, "CCSD(T) on a cluster": -0.33, "HSE06-D3(BJ)": -0.39, "rev-vdW-DF2": -0.24, "RPBE": 0.24, "ωB97M-V": -0.34}, {"member": "SiH₂Cl₂(g) + H* → SiH₂Cl* + HCl(g)", "r²SCAN+rVV10": -0.29, "CCSD(T) on a cluster": -0.36, "HSE06-D3(BJ)": -0.44, "rev-vdW-DF2": -0.25, "RPBE": 0.27, "ωB97M-V": -0.37}, {"member": "SiH₃CH₃(g) + H* → SiH₂CH₃* + H₂(g)", "r²SCAN+rVV10": -0.25, "CCSD(T) on a cluster": -0.33, "HSE06-D3(BJ)": -0.37, "rev-vdW-DF2": -0.24, "RPBE": 0.2, "ωB97M-V": -0.34}, {"member": "SiH₄(g) + H* → SiH₃* + H₂(g)", "r²SCAN+rVV10": -0.21, "CCSD(T) on a cluster": -0.27, "HSE06-D3(BJ)": -0.31, "rev-vdW-DF2": -0.19, "RPBE": 0.17, "ωB97M-V": -0.28}, {"member": "Si₂Cl₆(g) + H* → SiCl₃* + SiHCl₃(g)", "r²SCAN+rVV10": -0.49, "HSE06-D3(BJ)": -0.73, "rev-vdW-DF2": -0.43, "RPBE": 0.63, "ωB97M-V": -0.65}, {"member": "Si₂H₆(g) + H* → SiH₃* + SiH₄(g)", "r²SCAN+rVV10": -0.37, "CCSD(T) on a cluster": -0.5, "HSE06-D3(BJ)": -0.56, "rev-vdW-DF2": -0.34, "RPBE": 0.37, "ωB97M-V": -0.51}, {"member": "Si₂H₆(g) + H* → Si₂H₅* + H₂(g)", "r²SCAN+rVV10": -0.37, "CCSD(T) on a cluster": -0.49, "HSE06-D3(BJ)": -0.56, "rev-vdW-DF2": -0.34, "RPBE": 0.36, "ωB97M-V": -0.51}, {"member": "Si₃H₈(g) + H* → SiH₃* + Si₂H₆(g)", "note": "Its own record lists a doubt.", "r²SCAN+rVV10": -0.45, "CCSD(T) on a cluster": -0.6, "HSE06-D3(BJ)": -0.69, "rev-vdW-DF2": -0.43, "RPBE": 0.42, "ωB97M-V": -0.61}, {"member": "Si₃H₈(g) + H* → Si₂H₅* + SiH₄(g)", "r²SCAN+rVV10": -0.45, "CCSD(T) on a cluster": -0.61, "HSE06-D3(BJ)": -0.69, "rev-vdW-DF2": -0.42, "RPBE": 0.43, "ωB97M-V": -0.62}, {"member": "SnCl₄(g) + H* → SnCl₃* + HCl(g)", "r²SCAN+rVV10": -0.45, "HSE06-D3(BJ)": -0.64, "rev-vdW-DF2": -0.38, "RPBE": 0.47}, {"member": "SnH₄(g) + H* → SnH₃* + H₂(g)", "r²SCAN+rVV10": -0.25, "CCSD(T) on a cluster": -0.35, "HSE06-D3(BJ)": -0.39, "rev-vdW-DF2": -0.21, "RPBE": 0.21, "ωB97M-V on a cluster": -0.36}], "agreement": {"margin": 0.03, "all methods but CCSD(T) on a cluster and RPBE and ωB97M-V on a cluster": {"on_each_member's_sign": {"agree": 22, "disagree": 0}, "on_each_pair's_order": {"agree": 180, "disagree": 4, "too_close_to_tell": 47}}, "all methods": {"on_each_member's_sign": {"agree": 0, "disagree": 22}, "on_each_pair's_order": {"agree": 35, "disagree": 152, "too_close_to_tell": 44}}, "HSE06-D3(BJ) against r²SCAN+rVV10": {"on_each_member's_sign": {"agree": 22, "disagree": 0}, "on_each_pair's_order": {"agree": 193, "disagree": 0, "too_close_to_tell": 38}, "mean_difference": -0.166, "mean_absolute_difference_as_percent_of_the_mean_size": 45.2, "mean_absolute_difference_in_changes_between_members_as_percent_of_their_mean_size": 40.2}, "rev-vdW-DF2 against r²SCAN+rVV10": {"on_each_member's_sign": {"agree": 22, "disagree": 0}, "on_each_pair's_order": {"agree": 190, "disagree": 0, "too_close_to_tell": 41}, "mean_difference": 0.0368, "mean_absolute_difference_as_percent_of_the_mean_size": 10.0, "mean_absolute_difference_in_changes_between_members_as_percent_of_their_mean_size": 16.1}, "ωB97M-V against r²SCAN+rVV10": {"on_each_member's_sign": {"agree": 20, "disagree": 0}, "on_each_pair's_order": {"agree": 151, "disagree": 2, "too_close_to_tell": 37}, "mean_difference": -0.097, "mean_absolute_difference_as_percent_of_the_mean_size": 28.0, "mean_absolute_difference_in_changes_between_members_as_percent_of_their_mean_size": 45.5}, "RPBE against r²SCAN+rVV10": {"on_each_member's_sign": {"agree": 0, "disagree": 22}, "on_each_pair's_order": {"agree": 40, "disagree": 145, "too_close_to_tell": 46}, "mean_difference": 0.695, "mean_absolute_difference_as_percent_of_the_mean_size": 189.3, "mean_absolute_difference_in_changes_between_members_as_percent_of_their_mean_size": 164.8}, "CCSD(T) on a cluster against r²SCAN+rVV10": {"on_each_member's_sign": {"agree": 18, "disagree": 0}, "on_each_pair's_order": {"agree": 114, "disagree": 3, "too_close_to_tell": 36}, "mean_difference": -0.0839, "mean_absolute_difference_as_percent_of_the_mean_size": 26.1, "mean_absolute_difference_in_changes_between_members_as_percent_of_their_mean_size": 44.6}}}, {"quantity": "the reaction energy, in eV", "methods_and_checks": [{"for": ["AsH₃(g) + H* → AsH₂* + H₂(g)", "BCl₃(g) + H* → BCl₂* + HCl(g)", "Ga(CH₃)₃(g) + H* → Ga(CH₃)₂* + CH₄(g)", "GaCl₃(g) + H* → GaCl₂* + HCl(g)", "GeH₃SiH₃(g) + H* → GeH₃* + SiH₄(g)", "GeH₃SiH₃(g) + H* → SiH₃* + GeH₄(g)", "Ge₂H₆(g) + H* → GeH₃* + GeH₄(g)", "PH₃(g) + H* → PH₂* + H₂(g)", "SiHCl₃(g) + H* → SiHCl₂* + HCl(g)", "SiH₂Cl₂(g) + H* → SiHCl₂* + H₂(g)", "SiH₂Cl₂(g) + H* → SiH₂Cl* + HCl(g)", "SiH₃CH₃(g) + H* → SiH₂CH₃* + H₂(g)", "SiH₄(g) + H* → SiH₃* + H₂(g)", "Si₂H₆(g) + H* → SiH₃* + SiH₄(g)", "Si₂H₆(g) + H* → Si₂H₅* + H₂(g)", "Si₃H₈(g) + H* → SiH₃* + Si₂H₆(g)", "Si₃H₈(g) + H* → Si₂H₅* + SiH₄(g)", "SnH₄(g) + H* → SnH₃* + H₂(g)"], "about": "Plane-wave PAW DFT on slabs in the DFT code, with no zero-point terms. A learned potential proposed the structures, r²SCAN+rVV10 converged them, and any other method is a single point on those. This sort of step hasn't been checked against measurements. Where 17 of our saddles' energies from the gas were set against experiments, mostly for small molecules on silicon and metals, r²SCAN+rVV10 was off by 0.38 eV on average (70% of their mean size), and too low in 16. On the same structures the error was 0.30 eV (55%) in rev-vdW-DF2, 0.28 eV (51%) in RPBE. RPBE has no dispersion term, so can put a state that dispersion binds, as it does a large adsorbed molecule, far too high. The methods' agreement is therefore also counted without it. A value “on a cluster” is a hybrid's on the slab, corrected to the named method on a cluster that is cut from it, and so isn't independent of that hybrid's."}, {"for": ["BH₃(g) + H* → BH₂* + H₂(g)", "GeCl₄(g) + H* → GeCl₃* + HCl(g)", "GeH₄(g) + H* → GeH₃* + H₂(g)", "Si(SiH₃)₄(g) + H* → Si(SiH₃)₃* + SiH₄(g)", "SiCl₄(g) + H* → SiCl₃* + HCl(g)", "Si₂Cl₆(g) + H* → SiCl₃* + SiHCl₃(g)", "SnCl₄(g) + H* → SnCl₃* + HCl(g)"], "about": "Plane-wave PAW DFT on slabs in the DFT code, with no zero-point terms. A learned potential proposed the structures, r²SCAN+rVV10 converged them, and any other method is a single point on those. This sort of step hasn't been checked against measurements. Where 17 of our saddles' energies from the gas were set against experiments, mostly for small molecules on silicon and metals, r²SCAN+rVV10 was off by 0.38 eV on average (70% of their mean size), and too low in 16. On the same structures the error was 0.30 eV (55%) in rev-vdW-DF2, 0.28 eV (51%) in RPBE. RPBE has no dispersion term, so can put a state that dispersion binds, as it does a large adsorbed molecule, far too high. The methods' agreement is therefore also counted without it."}], "members": [{"member": "AsH₃(g) + H* → AsH₂* + H₂(g)", "r²SCAN+rVV10": -0.51, "CCSD(T) on a cluster": -0.5, "HSE06-D3(BJ)": -0.62, "rev-vdW-DF2": -0.56, "RPBE": -0.3, "ωB97M-V": -0.45}, {"member": "BCl₃(g) + H* → BCl₂* + HCl(g)", "r²SCAN+rVV10": 0.51, "CCSD(T) on a cluster": 0.4, "HSE06-D3(BJ)": 0.37, "rev-vdW-DF2": 0.48, "RPBE": 0.75, "ωB97M-V": 0.48}, {"member": "BH₃(g) + H* → BH₂* + H₂(g)", "r²SCAN+rVV10": -0.18, "HSE06-D3(BJ)": -0.19, "rev-vdW-DF2": -0.24, "RPBE": 0.02, "ωB97M-V": 0.0}, {"member": "Ga(CH₃)₃(g) + H* → Ga(CH₃)₂* + CH₄(g)", "r²SCAN+rVV10": -1.14, "CCSD(T) on a cluster": -1.15, "HSE06-D3(BJ)": -1.28, "rev-vdW-DF2": -1.16, "RPBE": -0.84, "ωB97M-V": -1.08}, {"member": "GaCl₃(g) + H* → GaCl₂* + HCl(g)", "note": "Its own record lists a doubt.", "r²SCAN+rVV10": 0.02, "CCSD(T) on a cluster": -0.04, "HSE06-D3(BJ)": -0.19, "rev-vdW-DF2": -0.08, "RPBE": 0.24, "ωB97M-V": 0.0}, {"member": "GeCl₄(g) + H* → GeCl₃* + HCl(g)", "r²SCAN+rVV10": -0.46, "HSE06-D3(BJ)": -0.72, "rev-vdW-DF2": -0.55, "RPBE": 0.01, "ωB97M-V": -0.53}, {"member": "GeH₃SiH₃(g) + H* → GeH₃* + SiH₄(g)", "note": "Its own record lists a doubt.", "r²SCAN+rVV10": -0.4, "CCSD(T) on a cluster": -0.46, "HSE06-D3(BJ)": -0.49, "rev-vdW-DF2": -0.43, "RPBE": -0.22, "ωB97M-V": -0.43}, {"member": "GeH₃SiH₃(g) + H* → SiH₃* + GeH₄(g)", "note": "Its own record lists a doubt.", "r²SCAN+rVV10": -0.28, "CCSD(T) on a cluster": -0.33, "HSE06-D3(BJ)": -0.38, "rev-vdW-DF2": -0.3, "RPBE": -0.12, "ωB97M-V": -0.3}, {"member": "GeH₄(g) + H* → GeH₃* + H₂(g)", "note": "Its own record lists a doubt.", "r²SCAN+rVV10": -0.43, "HSE06-D3(BJ)": -0.53, "rev-vdW-DF2": -0.47, "RPBE": -0.24, "ωB97M-V": -0.39}, {"member": "Ge₂H₆(g) + H* → GeH₃* + GeH₄(g)", "r²SCAN+rVV10": -0.28, "CCSD(T) on a cluster": -0.33, "HSE06-D3(BJ)": -0.39, "rev-vdW-DF2": -0.3, "RPBE": -0.11, "ωB97M-V": -0.3}, {"member": "PH₃(g) + H* → PH₂* + H₂(g)", "r²SCAN+rVV10": -0.32, "CCSD(T) on a cluster": -0.29, "HSE06-D3(BJ)": -0.39, "rev-vdW-DF2": -0.36, "RPBE": -0.13, "ωB97M-V": -0.25}, {"member": "Si(SiH₃)₄(g) + H* → Si(SiH₃)₃* + SiH₄(g)", "r²SCAN+rVV10": -0.7, "HSE06-D3(BJ)": -0.99, "rev-vdW-DF2": -0.72, "RPBE": 0.16, "ωB97M-V": -0.89}, {"member": "SiCl₄(g) + H* → SiCl₃* + HCl(g)", "r²SCAN+rVV10": 0.29, "HSE06-D3(BJ)": -0.01, "rev-vdW-DF2": 0.19, "RPBE": 0.69, "ωB97M-V": 0.21}, {"member": "SiHCl₃(g) + H* → SiHCl₂* + HCl(g)", "r²SCAN+rVV10": 0.44, "CCSD(T) on a cluster": 0.34, "HSE06-D3(BJ)": 0.19, "rev-vdW-DF2": 0.37, "RPBE": 0.76, "ωB97M-V": 0.39}, {"member": "SiH₂Cl₂(g) + H* → SiHCl₂* + H₂(g)", "note": "Its own record lists a doubt.", "r²SCAN+rVV10": -0.43, "CCSD(T) on a cluster": -0.45, "HSE06-D3(BJ)": -0.59, "rev-vdW-DF2": -0.46, "RPBE": 0.05, "ωB97M-V": -0.42}, {"member": "SiH₂Cl₂(g) + H* → SiH₂Cl* + HCl(g)", "r²SCAN+rVV10": 0.52, "CCSD(T) on a cluster": 0.45, "HSE06-D3(BJ)": 0.31, "rev-vdW-DF2": 0.45, "RPBE": 0.66, "ωB97M-V": 0.51}, {"member": "SiH₃CH₃(g) + H* → SiH₂CH₃* + H₂(g)", "r²SCAN+rVV10": -0.34, "CCSD(T) on a cluster": -0.34, "HSE06-D3(BJ)": -0.45, "rev-vdW-DF2": -0.37, "RPBE": -0.04, "ωB97M-V": -0.29}, {"member": "SiH₄(g) + H* → SiH₃* + H₂(g)", "r²SCAN+rVV10": -0.3, "CCSD(T) on a cluster": -0.28, "HSE06-D3(BJ)": -0.39, "rev-vdW-DF2": -0.33, "RPBE": -0.12, "ωB97M-V": -0.24}, {"member": "Si₂Cl₆(g) + H* → SiCl₃* + SiHCl₃(g)", "r²SCAN+rVV10": -0.65, "HSE06-D3(BJ)": -0.82, "rev-vdW-DF2": -0.64, "RPBE": -0.19, "ωB97M-V": -0.77}, {"member": "Si₂H₆(g) + H* → SiH₃* + SiH₄(g)", "r²SCAN+rVV10": -0.42, "CCSD(T) on a cluster": -0.49, "HSE06-D3(BJ)": -0.51, "rev-vdW-DF2": -0.44, "RPBE": -0.24, "ωB97M-V": -0.47}, {"member": "Si₂H₆(g) + H* → Si₂H₅* + H₂(g)", "r²SCAN+rVV10": -0.46, "CCSD(T) on a cluster": -0.5, "HSE06-D3(BJ)": -0.63, "rev-vdW-DF2": -0.49, "RPBE": 0.02, "ωB97M-V": -0.44}, {"member": "Si₃H₈(g) + H* → SiH₃* + Si₂H₆(g)", "note": "Its own record lists a doubt.", "r²SCAN+rVV10": -0.36, "CCSD(T) on a cluster": -0.42, "HSE06-D3(BJ)": -0.44, "rev-vdW-DF2": -0.38, "RPBE": -0.2, "ωB97M-V": -0.41}, {"member": "Si₃H₈(g) + H* → Si₂H₅* + SiH₄(g)", "r²SCAN+rVV10": -0.52, "CCSD(T) on a cluster": -0.64, "HSE06-D3(BJ)": -0.68, "rev-vdW-DF2": -0.54, "RPBE": -0.06, "ωB97M-V": -0.62}, {"member": "SnCl₄(g) + H* → SnCl₃* + HCl(g)", "r²SCAN+rVV10": -0.56, "HSE06-D3(BJ)": -0.86, "rev-vdW-DF2": -0.65, "RPBE": -0.06, "ωB97M-V": -0.61}, {"member": "SnH₄(g) + H* → SnH₃* + H₂(g)", "r²SCAN+rVV10": -0.66, "CCSD(T) on a cluster": -0.76, "HSE06-D3(BJ)": -0.78, "rev-vdW-DF2": -0.69, "RPBE": -0.42, "ωB97M-V on a cluster": -0.68}], "agreement": {"margin": 0.03, "all methods but CCSD(T) on a cluster and RPBE and ωB97M-V on a cluster": {"on_each_member's_sign": {"agree": 22, "disagree": 0, "too_close_to_tell": 3}, "on_each_pair's_order": {"agree": 258, "disagree": 9, "too_close_to_tell": 33}}, "all methods": {"on_each_member's_sign": {"agree": 18, "disagree": 3, "too_close_to_tell": 4}, "on_each_pair's_order": {"agree": 192, "disagree": 80, "too_close_to_tell": 28}}, "HSE06-D3(BJ) against r²SCAN+rVV10": {"on_each_member's_sign": {"agree": 23, "disagree": 0, "too_close_to_tell": 2}, "on_each_pair's_order": {"agree": 271, "disagree": 4, "too_close_to_tell": 25}, "mean_difference": -0.154, "mean_absolute_difference_as_percent_of_the_mean_size": 34.3, "mean_absolute_difference_in_changes_between_members_as_percent_of_their_mean_size": 21.0}, "rev-vdW-DF2 against r²SCAN+rVV10": {"on_each_member's_sign": {"agree": 24, "disagree": 0, "too_close_to_tell": 1}, "on_each_pair's_order": {"agree": 275, "disagree": 0, "too_close_to_tell": 25}, "mean_difference": -0.042, "mean_absolute_difference_as_percent_of_the_mean_size": 9.6, "mean_absolute_difference_in_changes_between_members_as_percent_of_their_mean_size": 7.5}, "ωB97M-V against r²SCAN+rVV10": {"on_each_member's_sign": {"agree": 22, "disagree": 0, "too_close_to_tell": 2}, "on_each_pair's_order": {"agree": 240, "disagree": 3, "too_close_to_tell": 33}, "mean_difference": -0.0142, "mean_absolute_difference_as_percent_of_the_mean_size": 13.7, "mean_absolute_difference_in_changes_between_members_as_percent_of_their_mean_size": 20.0}, "RPBE against r²SCAN+rVV10": {"on_each_member's_sign": {"agree": 19, "disagree": 2, "too_close_to_tell": 4}, "on_each_pair's_order": {"agree": 203, "disagree": 64, "too_close_to_tell": 33}, "mean_difference": 0.308, "mean_absolute_difference_as_percent_of_the_mean_size": 68.8, "mean_absolute_difference_in_changes_between_members_as_percent_of_their_mean_size": 41.8}, "CCSD(T) on a cluster against r²SCAN+rVV10": {"on_each_member's_sign": {"agree": 17, "disagree": 0, "too_close_to_tell": 1}, "on_each_pair's_order": {"agree": 133, "disagree": 2, "too_close_to_tell": 18}, "mean_difference": -0.0478, "mean_absolute_difference_as_percent_of_the_mean_size": 12.4, "mean_absolute_difference_in_changes_between_members_as_percent_of_their_mean_size": 11.9}}}]}